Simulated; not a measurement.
{"material": "amorphous Al₅₀Ti₅₀ oxide", "nominal_atomic_percent": {"Al": 18.18, "O": 63.64, "Ti": 18.18}, "how_its_cells_were_made": "The learned potential PET-MAD-S 1.6 cooled 6 melts of about 99 atoms (starting temperature 3100 to 3400 K) at 67 to 75 K/ps, with its pressure corrected to DFT's, to 45% of their starting temperature, and then to 300 K in a few ps. VASP, in r²SCAN+rVV10 without spin, then relaxed each glass's atoms and volume at 0 K. Springs kept the hot anions from pairing. So fast a quench leaves more disorder than a real glass has, and the composition may really crystallise or unmix.", "cells": 6, "density": {"method": "The volume that VASP's r²SCAN+rVV10 gave after the learned potential's quench.", "known_error": "It was 4% from the measured density (root mean square) in 45 oxide glasses and dense films.", "g_per_cm3": 3.68}, "thermal_conductivity": {"method": "Calculated by the harmonic theory of Allen and Feldman, in r²SCAN+rVV10 without spin, by our plane-wave PAW DFT code. That relaxed each cell's atoms again at its volume, to 0.003 eV/Å, and found its force constants by perturbation theory, at 500 eV and Γ. They were interpolated to 4×4×4 wavevectors, with the long-ranged forces of the Born charges. A mode's diffusivity sums its couplings to the others by the heat flux, and we gave that sum's delta function a Gaussian's standard deviation of 1.4 meV, which is four spacings of the lower half of the modes. The modes have Bose–Einstein statistics, and the structure is frozen at every temperature. Anharmonicity, the long free paths of sound waves, any electrons' heat and a film's interfaces are left out.", "known_error": "It usually reads low, and it failed its check on films. For about 55 bulk oxide glasses at room temperature, it gave a median 0.8 of the measured value, and 0.65 to 1.1 for eight in ten. About a quarter of those were measured as diffusivities, which we multiplied by our own heat capacities. For 19 oxide and nitride films the median was 0.8 too, but that range was 0.5 to 1.6, and it predicted the changes between one laboratory's films no better than assuming none. In–Zn and In–Ga–Zn oxides read 0.45 to 0.75, and no oxide of Hf or Zr could be checked. Other temperatures are nearly unchecked, and the cold values can be much lower still, as Si₃N₄'s was at 100 K.", "numerical_tests": "In tests on three to fourteen oxide cells each, other k-points, a higher cutoff or HSE06 moved the value at 300 K by under 2%. Twice the atoms moved Al₂O₃'s by 2%, and SiO₂'s by −1 ± 8%. VASP's force constants, with our own sum, agreed within 3% in two cells.", "cautions": ["Some of these results are doubtful; see the notes after them."], "at_300_k_w_per_m_k": 1.34, "its_standard_error_over_the_cells": 0.02, "by_cell_at_300_k_w_per_m_k": {"1": 1.38, "2": 1.39, "3": 1.37, "4": 1.34, "5": 1.24, "6": 1.36}, "thermal_diffusivity_at_300_k_mm2_per_s": 0.509, "by_temperature_w_per_m_k": {"100 K": 0.527, "150 K": 0.826, "200 K": 1.05, "250 K": 1.22, "300 K": 1.34, "400 K": 1.5, "500 K": 1.59, "600 K": 1.64}, "notes_on_the_results": {"cautions": ["In cell 4, the Bragg reflections are near or over our limit for a glass, so there may be some crystalline order.", "In cell 4, some interpolated modes away from Γ are imaginary, and are left out.", "In cell 2, halving or doubling the Gaussian changes the value at 100 K by 10%."]}}, "minimum_thermal_conductivity": {"method": "Cahill and Pohl's formula, for comparison, with the speeds of sound from Voigt's averages of VASP's r²SCAN+rVV10 elastic constants. For those a learned potential proposed how the ions follow a strain.", "known_error": "For about 75 oxides and nitrides, the value at 300 K was a median 1.0 times the measured one, and 0.7 to 1.6 for eight in ten. Such cells' Young's moduli average about a fifth under the measured ones, so the speeds are probably a tenth low.", "longitudinal_and_transverse_speeds_km_per_s": [7.4, 3.96], "at_300_k_w_per_m_k": 1.4, "at_high_temperature_w_per_m_k": 1.8}, "thermodynamics": {"method": "Our harmonic sums over the same r²SCAN+rVV10 modes of our DFT code, at constant volume.", "known_error": "They weren't checked against measurements. They leave out anharmonicity, expansion, the glass transition and the configurational entropy.", "heat_capacity_j_per_g_k": {"100 K": 0.22, "150 K": 0.383, "200 K": 0.522, "250 K": 0.633, "300 K": 0.717, "400 K": 0.83, "500 K": 0.896, "600 K": 0.937}, "vibrational_entropy_at_300_k_j_per_k_and_mole_of_atoms": 14.7, "zero_point_energy_mev_per_atom": 82.8}, "vibrations": {"method": "Our sums over the same harmonic r²SCAN+rVV10 modes and Allen–Feldman diffusivities of our DFT code, with the cells pooled. A participation ratio is 1 where all atoms share a mode's energy equally.", "known_error": "They weren't checked against measurements. In four cells of various glasses, VASP's wavenumbers agreed within about 5 cm⁻¹ (root mean square). So small a cell describes the lowest band poorly, and overstates a localised mode's participation ratio.", "columns": ["per cent of the modes", "their mean diffusivity in mm²/s", "per cent of the conductivity at 300 K", "their mean participation ratio at Γ", "per cent of the infrared intensity at Γ, by the Born charges of every cell"], "by_wavenumber_per_cm": {"0 to 100": [3.0, 1.077, 9.3, 0.29, 0.6], "100 to 200": [11.9, 0.653, 21.3, 0.43, 3.1], "200 to 300": [16.3, 0.554, 23.1, 0.48, 9.5], "300 to 400": [15.6, 0.503, 17.9, 0.49, 16.0], "400 to 500": [14.2, 0.433, 12.2, 0.47, 20.3], "500 to 600": [12.7, 0.372, 7.9, 0.43, 19.2], "600 to 700": [10.2, 0.296, 4.1, 0.36, 16.3], "700 to 800": [7.8, 0.289, 2.4, 0.29, 7.8], "800 to 900": [5.9, 0.289, 1.5, 0.21, 5.5], "900 to 1000": [2.2, 0.218, 0.3, 0.09, 1.7], "1000 to 1100": [0.1, 0.076, 0.0, 0.02, 0.1]}}, "dielectric_response": {"method": "Perturbation theory in r²SCAN+rVV10 by our DFT code, on a shifted 2×2×2 mesh, with the ions' part from the harmonic modes at Γ. One soft mode can dominate that part in a cell, so these are medians over every cell.", "known_error": "These weren't themselves checked against measurements. In 356 oxide cells both constants were a median 2% above those of a method in VASP, whose static constant erred by about 25% against measured oxides. That one was 1.6 to 1.8 times too high for five of nine films with much La or Zr, and only 0.4 to 0.6 of the four highest measured constants, those of Nb₂O₅, SrTa₂O₆, LaLuO₃ and a bismuth borate.", "electronic_dielectric_constant": 4.28, "static_dielectric_constant": 17.8, "mean_born_charges_e": {"Al": 3.15, "O": -2.24, "Ti": 4.69}}, "run_times": ["r²SCAN+rVV10 relaxation, perturbation theory with a field and Allen–Feldman sums in our DFT code, 6 runs (99 atoms): 335 to 400 s each on 16 vCPUs (AMD EPYC)."]}